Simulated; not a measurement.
{"formula": "Rb3CoRh2Se6", "space_group": "C2/m", "property": "electric field gradients and quadrupole couplings", "method": {"name": "r²SCAN", "program": "dft", "known_error": "In our tests on 74 crystals, 83 quadrupole couplings of various elements lay typically 10% from the measured ones, and within 25% four times in five, though small ones can be far off."}, "notes": ["The gradients are for atoms at rest. Vzz is the tensor's principal value of largest size. A coupling is the size of eQVzz/h, for the isotope's tabulated quadrupole moment Q (Stone, IAEA, INDC(NDS)-0833, 2021). A site's number counts its element's sites in the structure's order."], "structure": {"cell": {"a": 6.618, "b": 11.461, "c": 7.769, "beta": 106.5}, "sites": [["Rb", "2a", 0, 0, 0], ["Rb", "4g", 0, 0.3299, 0], ["Co", "2d", 0, 0.5, 0.5], ["Rh", "4h", 0, 0.1666, 0.5], ["Se", "4i", 0.2288, 0, 0.6615], ["Se", "8j", 0.216, 0.3375, 0.6603]], "relaxed_in": "r²SCAN", "starting_structure": "a calculated one from the Alexandria database"}, "values": {"sites": {"Rb1": {"Vzz_1e21_V_per_m2": -8.22, "asymmetry": 0.05, "isotope": "87Rb", "quadrupole_coupling_size_MHz": 26.5, "highest_NQR_line_MHz": 13.3}, "Rb2": {"Vzz_1e21_V_per_m2": -8.19, "asymmetry": 0.03, "isotope": "87Rb", "quadrupole_coupling_size_MHz": 26.5, "highest_NQR_line_MHz": 13.2}, "Co": {"Vzz_1e21_V_per_m2": 0.23, "asymmetry": 0.34, "Vzz_axis": "at 39° to its shortest bond (to Se)", "isotope": "59Co", "quadrupole_coupling_size_MHz": 2.34, "highest_NQR_line_MHz": 0.496}, "Rh": {"Vzz_1e21_V_per_m2": 1.3, "asymmetry": 0.05}, "Se1": {"Vzz_1e21_V_per_m2": -7.93, "asymmetry": 0.32}, "Se2": {"Vzz_1e21_V_per_m2": -8.21, "asymmetry": 0.33}}}, "ground_state": {"method": "r²SCAN", "program": "dft", "energy_above_hull_meV_per_atom": 47, "magnetic_order": "none"}, "notes_on_the_results": {"notes": ["By Löwdin's projections, Co's d orbitals hold 7.77 electrons, and dxy + dx²−y² − (dxz + dyz)/2 − dz² is −0.07, with z along the axis of Vzz. These counts move charge from anions to cations, so they compare only between sites with like neighbours, and to about 0.03 electron. A positive imbalance makes Vzz more positive, but uneven p orbitals, which aren't counted, often outweigh it.", "The remaining notes are on the crystal's structure and ground state.", "At its size, the gap in r²SCAN is typically 20 to 40% too narrow, by our tests, and can be under half the real one."]}, "run_times": {"this_property": ["r²SCAN single point with electric field gradients (12 atoms, 180 k-points): 13 s on 16 vCPUs (Intel Xeon).", "r²SCAN single point (12 atoms, 180 k-points): 9 s on 16 vCPUs (AMD EPYC).", "Together these used 5.9 vCPU-minutes."]}}